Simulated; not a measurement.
{"formula": "LiZnIn2Br5", "space_group": "Cmc2_1", "property": "electric field gradients and quadrupole couplings", "method": {"name": "r²SCAN+rVV10", "program": "dft", "known_error": "In our tests on 74 crystals, 83 quadrupole couplings of various elements lay typically 10% from the measured ones, and within 25% four times in five, though small ones can be far off."}, "notes": ["The gradients are for atoms at rest. Vzz is the tensor's principal value of largest size. A coupling is the size of eQVzz/h, for the isotope's tabulated quadrupole moment Q (Stone, IAEA, INDC(NDS)-0833, 2021). A site's number counts its element's sites in the structure's order.", "Spin–orbit coupling is left out, which can move the gradients at and beside In. In our tests it moved some heavy elements' by next to nothing, and Bi's in Bi₂Se₃ by over half.", "The remaining notes are on the crystal's structure and ground state.", "The gap of a halide in r²SCAN+rVV10 is typically 25 to 35% too narrow, by our tests."], "caution": "Some of these results are doubtful; see the notes after them.", "structure": {"cell": {"a": 3.975, "b": 18.922, "c": 13.757}, "sites": [["Li", "4a", 0, 0.2125, 0], ["Zn", "4a", 0, 0.4403, 0.3954], ["In", "4a", 0, 0.1384, 0.2928], ["In", "4a", 0, 0.1351, 0.6482], ["Br", "4a", 0, 0.0365, 0.9968], ["Br", "4a", 0, 0.2973, 0.6265], ["Br", "4a", 0, 0.3153, 0.3604], ["Br", "4a", 0, 0.3484, 0.9805], ["Br", "4a", 0, 0.4939, 0.7488]], "relaxed_in": "r²SCAN+rVV10", "starting_structure": "a calculated one from the Alexandria database"}, "values": {"sites": {"Li": {"Vzz_1e21_V_per_m2": 0.038, "asymmetry": 0.51, "isotope": "7Li", "quadrupole_coupling_size_MHz": 0.037, "highest_NQR_line_MHz": 0.019}, "Zn": {"Vzz_1e21_V_per_m2": -2.52, "asymmetry": 0.35, "isotope": "67Zn", "quadrupole_coupling_size_MHz": 7.42, "highest_NQR_line_MHz": 2.18}, "In1": {"Vzz_1e21_V_per_m2": 1.36, "asymmetry": 0.23, "isotope": "115In", "quadrupole_coupling_size_MHz": 25.4, "highest_NQR_line_MHz": 4.22}, "In2": {"Vzz_1e21_V_per_m2": -4.52, "asymmetry": 0.14, "isotope": "115In", "quadrupole_coupling_size_MHz": 84.4, "highest_NQR_line_MHz": 14.0}, "Br1": {"Vzz_1e21_V_per_m2": -22.3, "asymmetry": 0.85, "Vzz_axis": "at 89° to its shortest bond (to Zn)", "isotope": "79Br", "quadrupole_coupling_size_MHz": 166, "highest_NQR_line_MHz": 92.7}, "Br2": {"Vzz_1e21_V_per_m2": 2.1, "asymmetry": 0.98, "isotope": "79Br", "quadrupole_coupling_size_MHz": 15.6, "highest_NQR_line_MHz": 9.0}, "Br3": {"Vzz_1e21_V_per_m2": 21.3, "asymmetry": 0.0, "Vzz_axis": "towards a neighbouring Zn", "isotope": "79Br", "quadrupole_coupling_size_MHz": 159, "highest_NQR_line_MHz": 79.6}, "Br4": {"Vzz_1e21_V_per_m2": 7.43, "asymmetry": 0.77, "Vzz_axis": "along c", "isotope": "79Br", "quadrupole_coupling_size_MHz": 55.4, "highest_NQR_line_MHz": 30.3}, "Br5": {"Vzz_1e21_V_per_m2": 21.8, "asymmetry": 0.31, "Vzz_axis": "towards a neighbouring Zn", "isotope": "79Br", "quadrupole_coupling_size_MHz": 163, "highest_NQR_line_MHz": 82.5}}}, "ground_state": {"method": "r²SCAN+rVV10", "program": "dft", "energy_above_hull_meV_per_atom": 18, "magnetic_order": "none"}, "notes_on_the_results": {"notes": ["By Löwdin's projections, Br1's p orbital along the axis of Vzz holds 1.94 electrons, and the two across it 1.81 each on average; Br3's p orbital along the axis of Vzz holds 1.76 electrons, and the two across it 1.90 each on average; Br5's p orbital along the axis of Vzz holds 1.75 electrons, and the two across it 1.85 each on average. These counts move charge from anions to cations, so they compare only between sites with like neighbours, and to about 0.03 electron. In our tests an imbalance of under 0.2 electron followed the gradient poorly.", "Where the asymmetry is near 1, Vzz's sign and axis say little."]}, "run_times": {"this_property": ["r²SCAN+rVV10 single point with electric field gradients (18 atoms, 80 k-points): 19 s on 16 vCPUs (Intel Xeon).", "r²SCAN+rVV10 single point (18 atoms, 80 k-points): 51 s on 16 vCPUs (Intel Xeon).", "Together these used 19 vCPU-minutes."]}}